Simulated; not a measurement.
{"formula": "Sc3Pt2In3", "space_group": "P-62m", "property": "plasma frequency and Fermi velocity", "method": {"name": "r²SCAN", "program": "The DFT code and BoltzTraP2 26.3.1", "known_error": "In our tests on 28 metals, its plasma frequencies missed the measured ones by 13% in the median and were mostly too high, most of all in the magnets Fe and FeSn, at 1.7 and 2.6 times the measured."}, "notes": ["BoltzTraP2 interpolated the bands from 720 irreducible k-points. The sums over the Fermi surface are at 300 K, without spin–orbit coupling. The plasma frequency is Drude's, unscreened. All electrons are taken to have one mean free path λ, which isn't calculated. Correlations that make electrons heavier are left out."], "structure": {"cell": {"a": 7.465, "c": 3.355}, "sites": [["Sc", "3f", 0.4218, 0, 0], ["Pt", "2d", "1/3", "2/3", 0.5], ["In", "3g", 0.7664, 0, 0.5]], "relaxed_in": "r²SCAN", "starting_structure": "a calculated one from the Open Quantum Materials Database"}, "values": {"plasma_frequency_eV": 4.23, "rms_fermi_velocity_1e5_m_per_s": 5.07, "resistivity_times_mean_free_path_1e-16_ohm_m2": 15.1, "lowest_plasma_frequency_eV": 3.17, "highest_plasma_frequency_eV": 5.8, "resistivity_times_mean_free_path_along_best_axis_1e-16_ohm_m2": 8.68, "resistivity_times_mean_free_path_along_worst_axis_1e-16_ohm_m2": 23.8}, "ground_state": {"method": "r²SCAN", "program": "dft", "energy_above_hull_meV_per_atom": 0, "magnetic_order": "none"}, "notes_on_the_results": {"notes": ["The plasma frequency is 3.17 eV in the ab plane and 5.80 along c, with a root mean square of 4.23. On their own k-mesh, these sums have 0.54 states per eV and atom at the Fermi level.", "The resistivity times λ is 23.8 × 10⁻¹⁶ Ω m² in the ab plane and 8.68 along c, with a harmonic mean of 15.1."]}, "run_times": {"this_property": ["r²SCAN single point with band energies, 2 runs (8 atoms, 324 k-points): 22 s (bands at 64 k-points) and 30 s (bands at 132 k-points) on 4 vCPUs (AMD EPYC).", "r²SCAN single point with band energies, 5 runs (8 atoms, 324 k-points): from 15 s (bands at 280 k-points) to 28 s (bands at 720 k-points) on 16 vCPUs (AMD EPYC), summing to 97 s.", "BoltzTraP2, band interpolation and Boltzmann transport, 4 runs (8 atoms): from 6 s (5 bands, 64 irreducible k-points) to 11 s (6 bands, 720 irreducible k-points) on 4 vCPUs (Intel Xeon), summing to 30 s.", "Together these used 31 vCPU-minutes."]}}